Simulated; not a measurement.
{"formula": "YAuTe2", "space_group": "Amm2", "property": "phonon spectrum", "method": {"name": "harmonic phonons by finite displacements in r²SCAN+rVV10", "program": "Our DFT code for the forces and phonopy 4.13 for the interpolation, with our own scripts for the force constants and sums", "known_error": "In our tests of r²SCAN, 11 of 136 crystals with a measured structure had an imaginary mode, and in 7 crystals whose lowest mode was at 20i to 73i cm⁻¹, VASP's lay within 9 cm⁻¹ of it."}, "notes": ["The force constants are from frozen waves at 6 distinct wavevectors, on a superlattice that is at least 8 Å across.", "The electrons are smeared by 0.15 eV, which weakens any anomaly that comes from the Fermi surface.", "The zone's boundary is listed only where a wave doubles the cell.", "In a metal an imaginary mode can depend on the functional: in our test on a compound without moments, one of about 70i cm⁻¹ in r²SCAN was a real 75 in PBEsol.", "The k-points can move a metal's low modes far: in our tests a denser mesh raised one by half in one metal, and made a large imaginary one real in another.", "The dispersion's lines are in the reciprocal axes of the conventional cell, and run from Γ up to the wave that doubles the primitive cell. A point with * is interpolated, which is least sure for the lowest branches, and can make a real mode imaginary. On a superlattice under 10 Å across, a low mode with * can be off by half or more, as one was in our test of HfVGe.", "A negative frequency is an imaginary one.", "Wavevectors q are in the reciprocal axes of the conventional cell.", "The values leave out spin–orbit coupling."], "caution": "Some of these results are doubtful; see the notes after them.", "structure": {"cell": {"a": 4.051, "b": 4.036, "c": 13.188}, "sites": [["Y", "2a", 0, 0, 0], ["Au", "2b", 0.5, 0, 0.1843], ["Te", "2a", 0, 0, 0.6827], ["Te", "2b", 0.5, 0, 0.4094]], "relaxed_in": "r²SCAN+rVV10", "starting_structure": "a calculated one from the Alexandria database"}, "values": {"has_imaginary_modes": true, "most_imaginary_frequency_cm-1": -78, "most_imaginary_at": "q = (1/2, 0, 0)", "highest_frequency_cm-1": 188, "optical_frequencies_at_gamma_cm-1": [53, 64, 80, 122, 137, 138, 155, 156, 166], "frequencies_at_zone_boundary_cm-1": {"q = (1/2, 0, 0)": [-78, 57, 67, 87, 96, 96, 101, 112, 121, 129, 159, 180], "q = (1/2, 0, 1)": [-75, 36, 53, 87, 95, 96, 100, 114, 129, 131, 160, 171], "q = (0, 0, 1)": [28, 30, 49, 55, 58, 72, 110, 132, 138, 154, 159, 170], "q = (0, 1/2, 1/2)": [43, 49, 79, 90, 91, 98, 104, 107, 126, 129, 160, 188], "q = (1/2, 1/2, 1/2)": [58, 61, 65, 86, 88, 104, 108, 116, 144, 165, 168, 174]}, "dispersion_cm-1": {"(ζ, 0, 0)": {"ζ = 0": [0, 0, 0, 53, 64, 80, 122, 137, 138, 155, 156, 166], "ζ = 1/8*": [8, 15, 37, 63, 67, 80, 120, 129, 135, 153, 159, 165], "ζ = 1/4*": [-29, 30, 63, 77, 78, 87, 108, 116, 130, 145, 159, 169], "ζ = 3/8*": [-64, 46, 73, 83, 91, 92, 99, 116, 122, 136, 158, 177], "ζ = 1/2": [-78, 57, 67, 87, 96, 96, 101, 112, 121, 129, 159, 180]}, "(0, ζ, 0)": {"ζ = 0": [0, 0, 0, 53, 64, 80, 122, 137, 138, 155, 156, 166], "ζ = 1/4*": [32, 35, 65, 73, 81, 94, 115, 116, 122, 145, 164, 173], "ζ = 1/2*": [43, 50, 75, 91, 94, 98, 104, 106, 126, 129, 161, 188], "ζ = 3/4*": [37, 43, 55, 72, 79, 98, 111, 118, 130, 145, 163, 172], "ζ = 1": [28, 30, 49, 55, 58, 72, 110, 132, 138, 154, 159, 170]}, "(0, 0, ζ)": {"ζ = 0": [0, 0, 0, 53, 64, 80, 122, 137, 138, 155, 156, 166], "ζ = 1/4*": [10, 10, 17, 52, 63, 80, 120, 137, 137, 155, 156, 167], "ζ = 1/2*": [19, 20, 34, 51, 61, 79, 116, 135, 138, 155, 158, 168], "ζ = 3/4*": [25, 27, 48, 50, 59, 76, 111, 133, 138, 155, 159, 170], "ζ = 1": [28, 30, 49, 55, 58, 72, 110, 132, 138, 154, 159, 170]}}, "density_of_states": {"bin_width_cm-1": 10, "percent_of_modes": [0, 1, 2, 3, 5, 7, 5, 7, 9, 10, 8, 7, 7, 4, 4, 7, 9, 4, 1], "percent_imaginary": 1.6}, "mean_frequency_cm-1": null, "zero_point_energy_meV_per_atom": null, "vibrational_entropy_J_per_K_mol_atoms": null, "isochoric_heat_capacity_J_per_K_mol_atoms": null}, "ground_state": {"method": "r²SCAN+rVV10", "program": "our DFT code", "energy_above_hull_meV_per_atom": 43, "magnetic_order": "none"}, "notes_on_the_results": {"notes": ["The imaginary modes weren't calculated again with more k-points, although too few can make one where the bands are steep.", "There are imaginary modes at 2 of the 6 wavevectors that were calculated. The lowest calculated mode is 78i cm⁻¹ at q = (1/2, 0, 0). It has 100% of its kinetic energy on Te, and moves the atoms mostly along b. Te moves furthest. So the crystal, as calculated, would distort at 0 K, unless zero-point motion prevents it. Heat can make such a structure stable, which harmonic phonons can't show.", "The sums over the modes don't count as values, since they need every mode to be real. With every imaginary mode, which is 1.6% of all, taken as a real one of the same size, the sums over the zone give a mean frequency of 104 cm⁻¹, a zero-point energy of 19.3 meV per atom, and at 298 K an entropy of 45.1 and a heat capacity of 24.3 J/(K·mol of atoms)."]}, "run_times": {"this_property": ["Our DFT code, r²SCAN+rVV10 single point, 37 runs: from 21 s (4 atoms, 1,344 k-points) to 57 s (8 atoms, 672 k-points) on 16 vCPUs (AMD EPYC), summing to 20 min.", "phonopy, phonon spectrum and thermal properties from given force constants (4 atoms): 1 s on 4 vCPUs (AMD EPYC).", "phonopy, phonon density of states from given force constants (4 atoms): 1 s on 4 vCPUs (AMD EPYC).", "phonopy, phonon dispersion from given force constants (4 atoms): 2 s on 4 vCPUs (AMD EPYC).", "Together these used 5.3 vCPU-hours."]}}